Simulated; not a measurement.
{"formula": "Mn3Ge", "space_group": "P6_3/mmc", "property": "dilute substitutional solute", "of": {"solute": "Bi"}, "method": {"name": "r²SCAN supercell, relaxed in a fixed cell and corrected for its strain", "program": "dft", "known_error": "In pure non-magnetic metals, plain r²SCAN missed 22 measured heats of solution by 0.13 eV on average and up to 0.5, 32 changes of volume by 0.6 Å³ and up to 3.8, with transition metals' the worst, and 18 bindings with a vacancy by 0.07 eV and up to 0.2, and all three heats at saturation were 0.3 to 0.7 eV too high; no compound was checked; no magnet was checked in this functional."}, "notes": ["One atom of Bi took the place of one of Ge or Mn in a ferrimagnetic supercell of 64 atoms that repeats every 10.3 Å, and the atoms were relaxed in the fixed cell. Each of three unlike sites was calculated.", "No site between the atoms was calculated. Each relaxation kept its starting symmetry, so a lower form with less would have been missed. Zero-point motion and the entropy of vibrations are left out.", "The remaining notes are on the crystal's structure and ground state.", "A real form can lie above another if it is made at high pressure or temperature. DFT can also misrank two forms, as r²SCAN puts rutile above anatase, and hcp Co above bcc.", "r²SCAN can give a metal moments that are too large, or that the real one lacks, and can choose the wrong order.", "r²SCAN's large moments on Mn made several metals' volumes over 5% too large in our tests."], "caution": "Some of these results are doubtful; see the notes after them.", "values": {"replaces": "Ge", "heat_of_solution_from_its_element_eV": 1.43, "chemical_potential_of_the_replaced_atom_for_that_heat_from_its_element_eV": -0.48, "heat_of_solution_at_saturation_eV": 1.47, "change_of_volume_Å3_per_solute_atom": 19.5}, "structure": {"cell": {"a": 5.35, "c": 4.41}, "sites": [["Mn", "6h", 0.8339, 0.6678, 0.25], ["Ge", "2c", "1/3", "2/3", 0.25]], "relaxed_in": "r²SCAN", "starting_structure": "a calculated one from the Materials Project"}, "ground_state": {"method": "r²SCAN", "program": "dft", "energy_above_hull_meV_per_atom": 36, "magnetic_order": "ferrimagnetic"}, "notes_on_the_results": {"notes": ["Its heat of solution on Ge is 1.43 eV, counted from rhombohedral Bi (space group R-3m). That is for the growth of the host that favours the solute most, with a chemical potential, counted from the element at 0 K, of −0.48 eV for Ge, in equilibrium with solid Mn₄Ge from our own calculations. It would be 2.88 eV on Mn and 2.97 eV on Mn, in the growth that favours each. At saturation the heat on Ge is 1.47 eV, with chemical potentials, counted from the elements at 0 K, of −0.04 eV for Bi and −0.48 eV for Ge, in equilibrium with solid Mn₄Ge from our own calculations and solid MnBi from the Materials Project. That heat depends on how stable solid Mn₄Ge really is, for which only a predicted structure was used. The higher that is, the less dissolves. The host lies 36 meV per atom above its competing phases, which set the chemical potentials. Its own atoms' are on average that much higher, and one element's may be several times that, which would shift the heats.", "Relaxing moves the nearest atoms: 12 Mn by 0.10 Å outwards on average. By the cell's stress and the host's bulk modulus, each atom of Bi would swell the crystal by 19.5 Å³, or 143% of a mean atom's volume. For the fixed cell's strain, 0.07 eV has been taken off its energy there. For so large a misfit, larger cells changed the heats by up to 0.2 eV in our tests. The Bi has next to no moment. It changes the crystal's net moment by −0.56 μB.", "The remaining notes are on the crystal's structure and ground state.", "Another structure of this formula, one from our own calculations in space group I4/mmm, lies 29 meV per atom below the crystal.", "A non-collinear magnetic order, of which none was calculated, is likely to be lower.", "In its magnetic order, a distortion strains the crystal by up to 0.6% and shifts atoms by up to 0.06 Å, which is averaged out in the structure that is given."]}, "run_times": {"this_property": ["Choice of a supercell: 2 s on 16 vCPUs (Intel Xeon).", "r²SCAN single point (8 atoms, 1,536 k-points, spin-polarised): 42 s on 4 vCPUs (Intel Xeon 6975P-C).", "r²SCAN single point, 4 runs (spin-polarised): from 21 s (8 atoms, 1,536 k-points) to 8.1 min (64 atoms, 192 k-points) on 16 vCPUs (AMD EPYC), summing to 17 min.", "r²SCAN single point (64 atoms, 192 k-points, spin-polarised): 6.3 min on 32 vCPUs (AMD EPYC).", "r²SCAN relaxation in a fixed cell, 6 runs (64 atoms, 3×3×3 k-mesh, spin-polarised): from 3.2 min (4 steps) to 5.9 min (5 steps) on 16 vCPUs (AMD EPYC), summing to 24 min.", "Together these used 14 vCPU-hours.", "Its runs, timed or not, include those on the perfect crystal, but not any shared ones behind its elements' energies and its competing phases."]}}